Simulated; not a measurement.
{"formula": "SrCoRuP2", "space_group": "I-4m2", "property": "relaxed structure and formation energy", "method": {"name": "r²SCAN", "program": "dft", "known_error": "On compounds other than oxides and halides in our tests, it missed measured formation enthalpies by 0.06 eV per atom and volumes by 1.6% on average. Its competing phases and elements may have used any of our builds. Put on one zero, their energies agreed within 0.13 meV per atom in nine of ten, but about one magnetic run in fifty ended in another state."}, "notes": ["A learned potential took the relaxation's first steps, and DFT finished it. No distortion of lower symmetry was looked for, except any that an order of spins or orbitals brings, so the crystal may be unstable against one.", "The hull is built from a list of measured and predicted phases of these elements, in the same method. Most of those were relaxed by a learned potential and then loosely by DFT, which in a few left the potential's cell as it was.", "In our tests the cohesive energies of 22 transition metals missed by 0.4 eV per atom on average, and a compound carries its elements' errors in proportion.", "The states at the Fermi level are averaged over about 0.1 eV.", "Our list of phases has no other structure of this formula, so none was compared.", "r²SCAN puts the magnetic metals Cr, Fe and Co too low in energy beside many of their compounds, so one that has been made can seem unstable, most of all where that element is among its competing phases. In our tests, the formation energies of CoSb, Co₂P, Zr₂Co, HfCo₂, FeGe, FeSi and Cr₃Si lay about 0.1 to 0.2 eV per atom above measured ones, but those of Pt's alloys with Cr or Fe (CrPt₃, FePt, FePt₃ and Fe₃Pt) lay about as far below."], "structure": {"cell": {"a": 3.842, "c": 11.838}, "sites": [["Sr", "2a", 0, 0, 0], ["Co", "2c", 0, 0.5, 0.25], ["Ru", "2d", 0, 0.5, 0.75], ["P", "4e", 0, 0, 0.3508]], "relaxed_in": "r²SCAN", "before_relaxation": {"source": "a calculated one from the Alexandria database", "space_group": "I-4m2", "cell": {"a": 3.871, "c": 11.829}, "sites": [["Sr", "2a", 0, 0, 0], ["Co", "2c", 0, 0.5, 0.25], ["Ru", "2d", 0, 0.5, 0.75], ["P", "4e", 0, 0, 0.3524]]}}, "values": {"formation_energy_eV_per_atom": -0.933, "energy_above_hull_meV_per_atom": 12, "cohesive_energy_eV_per_atom": 4.85, "band_gap_eV": 0.0, "states_at_fermi_level_per_eV_per_atom": 0.33, "unenhanced_sommerfeld_coefficient_mJ_per_K2_per_mol_of_atoms": 0.79, "density_g_per_cm3": 5.88, "volume_Å3_per_atom": 17.48, "magnetic_order": "none", "dimensions_of_bonding": 3, "is_polar": false, "nearest_neighbours_Å": {"Co–P": 2.26, "Ru–P": 2.26, "Sr–P": 3.24}, "neighbours": {"Sr": "8 P at 3.24 Å [SrP₈ cube]", "Co": "4 P at 2.26 Å and 4 Ru at 2.72 Å [CoP₄ tetrahedron, angles 106 to 116°]", "Ru": "4 P at 2.26 Å and 4 Co at 2.72 Å [RuP₄ tetrahedron, angles 106 to 116°]", "P": "2 Co at 2.26 Å, 2 Ru at 2.26 Å and 4 Sr at 3.24 Å"}, "shortest_distances_of_other_pairs_Å": {"Sr–Co": 3.53, "Sr–Ru": 3.53, "Sr–Sr": 3.84, "Co–Co": 3.84, "Ru–Ru": 3.84}, "lowest_mixture_of_other_formulas": [{"formula": "SrCo2P2", "space_group": "I4/mmm", "share_of_atoms": 0.5, "formation_energy_eV_per_atom": -0.845, "structure_is_from": "the Materials Project"}, {"formula": "SrRu2P2", "space_group": "I4/mmm", "share_of_atoms": 0.5, "formation_energy_eV_per_atom": -1.045, "structure_is_from": "the Materials Project"}], "energy_above_that_mixture_meV_per_atom": 12}, "notes_on_the_results": {"notes": ["Through its 8 P, Sr shares faces with 4 Sr, edges with 4 Sr, 4 Co and 4 Ru, and corners with 8 Co and 8 Ru. Through its 4 P, Co shares edges with 4 Sr and 4 Ru, and corners with 8 Sr and 4 Co (Co–P–Co 116°). Through its 4 P, Ru shares edges with 4 Sr and 4 Co, and corners with 8 Sr and 4 Ru (Ru–P–Ru 116°).", "The formation energy is relative to fcc Sr (ferromagnetic in r²SCAN, unlike the real metal; the moments lower that metal by about 8 meV per Sr atom), ferromagnetic fcc Co (lower in r²SCAN than its usual form), hcp Ru and black P (measured enthalpies usually start from red P or else from white P, which lies higher).", "No lower state came from starting with parallel or opposed spins."]}, "run_times": {"relaxation_and_ground_state": ["The learned potential PET-OMat, first guess at the structure, which DFT may not use (5 atoms): 8 s on 4 vCPUs (AMD EPYC).", "r²SCAN single point, 10 runs: from 7 s (5 atoms, 100 k-points, spin-polarised) to 29 s (10 atoms, 200 k-points, spin-polarised, light settings) on 4 vCPUs (AMD EPYC), summing to 2.1 min.", "r²SCAN single point (10 atoms, 288 k-points, spin-polarised, light settings): 20 s on 16 vCPUs (AMD EPYC).", "r²SCAN relaxation (5 atoms, 512 k-points, 6 steps): 17 s on 4 vCPUs (AMD EPYC).", "r²SCAN single point with band energies (5 atoms, 512 k-points, bands at 210 k-points): 20 s on 4 vCPUs (AMD EPYC).", "Together these used 17 vCPU-minutes."]}}